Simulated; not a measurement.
{"formula": "KClO3", "space_group": "P2_1/m", "property": "phonon spectrum", "method": {"name": "harmonic phonons by finite displacements in r²SCAN", "program": "The DFT code for the forces and phonopy 4.13 for the interpolation, with our own scripts for the force constants and sums", "known_error": "In our tests of r²SCAN on insulators without moments, the highest optical frequency at Γ, without any longitudinal shift, was typically 1.3% from the measured one (91 crystals) and the entropy at 298 K 1.2% (62), with nine in ten within about 6 and 4%, but one soft polar mode was 30% too low."}, "notes": ["The force constants are from frozen waves at 12 distinct wavevectors, on a superlattice that is at least 11 Å across.", "The LO–TO splitting is from Born charges and ε∞ found by perturbation theory with r²SCAN.", "The optical frequencies at Γ are without the shift of the longitudinal modes.", "The sums over the modes are given whether or not the crystal survives to each temperature, and leave out anharmonicity and thermal expansion.", "An instability between the calculated wavevectors could be missed, as could a weak one to a uniform strain.", "The Debye temperature is that of a Debye spectrum with the same mean frequency, and can lie far from the usual one, which rests on the sound waves.", "The dispersion's lines are in the reciprocal axes of the conventional cell, and run from Γ up to the wave that doubles the primitive cell. A point with * is interpolated, which is least sure for the lowest branches, and can make a real mode imaginary. At ζ = 0 the longitudinal modes have their shift for that direction.", "Wavevectors q are in the reciprocal axes of the conventional cell.", "The remaining notes are on the crystal's structure and ground state.", "The gap in r²SCAN is typically 20 to 30% too narrow, by our tests."], "values": {"has_imaginary_modes": false, "highest_frequency_cm-1": 1044, "optical_frequencies_at_gamma_cm-1": [57, 57, 82, 83, 88, 110, 121, 124, 128, 133, 133, 138, 142, 156, 169, 481, 481, 483, 486, 614, 615, 947, 949, 962, 973, 982, 988], "highest_longitudinal_frequency_at_gamma_cm-1": 1044, "frequencies_at_zone_boundary_cm-1": {"q = (0, 0, 1/2)": [36, 40, 41, 46, 57, 78, 93, 97, 112, 115, 126, 129, 136, 136, 136, 149, 162, 177, 480, 481, 484, 487, 616, 619, 947, 950, 969, 982, 986, 1005], "q = (1/2, 0, 0)": [49, 75, 76, 79, 81, 92, 98, 99, 104, 113, 115, 118, 131, 139, 140, 140, 144, 162, 481, 481, 485, 489, 614, 616, 951, 951, 972, 976, 977, 1034], "q = (0, 1/2, 0)": [52, 52, 72, 72, 74, 74, 93, 93, 112, 112, 132, 132, 139, 139, 146, 146, 160, 160, 482, 482, 486, 486, 614, 614, 947, 947, 970, 970, 1027, 1027], "q = (1/2, 0, 1/2)": [53, 59, 63, 72, 85, 91, 97, 98, 104, 105, 114, 121, 129, 142, 142, 143, 156, 158, 481, 481, 486, 488, 616, 616, 951, 953, 971, 978, 986, 1014], "q = (1/2, 1/2, 1/2)": [54, 54, 60, 60, 78, 78, 100, 100, 106, 106, 129, 129, 133, 133, 148, 148, 155, 155, 484, 484, 486, 486, 614, 614, 948, 948, 989, 989, 996, 996], "q = (0, 1/2, 1/2)": [58, 58, 73, 73, 83, 83, 97, 97, 106, 106, 124, 124, 134, 134, 160, 160, 163, 163, 482, 482, 484, 484, 615, 615, 947, 947, 964, 964, 1025, 1025], "q = (1/2, 1/2, 0)": [69, 69, 71, 71, 82, 82, 94, 94, 111, 111, 119, 119, 133, 133, 148, 148, 153, 153, 484, 484, 486, 486, 614, 614, 948, 948, 987, 987, 1003, 1003]}, "dispersion_cm-1": {"(ζ, 0, 0)": {"ζ = 0": [0, 0, 0, 57, 57, 82, 83, 88, 110, 121, 126, 128, 133, 137, 138, 142, 156, 200, 481, 481, 483, 491, 615, 615, 949, 951, 962, 982, 988, 1038], "ζ = 1/4": [41, 48, 58, 71, 76, 77, 91, 95, 109, 113, 121, 122, 129, 132, 134, 143, 154, 188, 481, 481, 484, 490, 615, 616, 950, 951, 966, 979, 984, 1036], "ζ = 1/2": [49, 75, 76, 79, 81, 92, 98, 99, 104, 113, 115, 118, 131, 139, 140, 140, 144, 162, 481, 481, 485, 489, 614, 616, 951, 951, 972, 976, 977, 1034]}, "(0, ζ, 0)": {"ζ = 0": [0, 0, 0, 57, 57, 83, 86, 88, 110, 121, 124, 128, 133, 138, 142, 156, 169, 175, 481, 483, 486, 486, 614, 615, 947, 949, 973, 982, 988, 1041], "ζ = 1/4*": [25, 41, 56, 65, 69, 76, 94, 96, 96, 117, 125, 132, 134, 140, 146, 154, 166, 167, 481, 483, 486, 486, 614, 615, 947, 949, 969, 978, 1005, 1039], "ζ = 1/2": [52, 52, 72, 72, 74, 74, 93, 93, 112, 112, 132, 132, 139, 139, 146, 146, 160, 160, 482, 482, 486, 486, 614, 614, 947, 947, 970, 970, 1027, 1027]}, "(0, 0, ζ)": {"ζ = 0": [0, 0, 0, 57, 57, 82, 83, 88, 110, 121, 127, 128, 133, 138, 142, 156, 159, 185, 481, 481, 483, 489, 615, 620, 947, 949, 962, 982, 988, 1007], "ζ = 1/4*": [21, 23, 45, 54, 54, 66, 94, 97, 105, 125, 127, 127, 133, 134, 140, 154, 161, 181, 480, 481, 483, 488, 616, 619, 947, 950, 965, 984, 985, 1006], "ζ = 1/2": [36, 40, 41, 46, 57, 78, 93, 97, 112, 115, 126, 129, 136, 136, 136, 149, 162, 177, 480, 481, 484, 487, 616, 619, 947, 950, 969, 982, 986, 1005]}}, "density_of_states": {"bin_width_cm-1": 100, "percent_of_modes": [26, 34, 0, 0, 13, 0, 7, 0, 0, 16, 4]}, "mean_frequency_cm-1": 365, "mean_frequency_by_element_cm-1": {"K": 118, "Cl": 480, "O": 410}, "debye_temperature_of_the_mean_frequency_K": 701, "widest_gap_cm-1": 322, "branch_groups": [{"branches": 18, "range_cm-1": [0, 200], "kinetic_energy_percent": {"O": 51, "K": 33, "Cl": 16}}, {"branches": 4, "range_cm-1": [480, 492], "kinetic_energy_percent": {"O": 88, "Cl": 12}}, {"branches": 2, "range_cm-1": [614, 623], "kinetic_energy_percent": {"O": 69, "Cl": 31}}, {"branches": 6, "range_cm-1": [945, 1044], "kinetic_energy_percent": {"O": 66, "Cl": 34}}], "zero_point_energy_meV_per_atom": 67.9, "vibrational_free_energy_meV_per_atom": {"50 K": 67, "100 K": 63, "200 K": 46, "298 K": 21, "600 K": -90, "1000 K": -292}, "vibrational_entropy_J_per_K_mol_atoms": {"50 K": 4.1, "100 K": 11.1, "200 K": 20.9, "298 K": 27.8, "600 K": 42.3, "1000 K": 54.2}, "isochoric_heat_capacity_J_per_K_mol_atoms": {"50 K": 7.4, "100 K": 12.3, "200 K": 16.1, "298 K": 18.6, "600 K": 22.5, "1000 K": 23.9}, "isochoric_specific_heat_at_298_K_J_per_g_K": 0.759, "mean_on_site_force_constant_N_per_m": {"K": 36, "Cl": 819, "O": 273}, "rms_displacement_along_one_axis_at_298_K_Å": {"K": 0.156, "Cl": 0.15, "O": 0.186}, "rms_displacement_along_one_axis_at_0_K_Å": {"K": 0.066, "Cl": 0.058, "O": 0.081}, "rms_displacement_by_axis_at_298_K_Å": {"K": {"a": 0.146, "b": 0.159, "c": 0.169}, "Cl": {"a": 0.142, "b": 0.157, "c": 0.146}, "O": {"a": 0.171, "b": 0.18, "c": 0.209}}}, "measured": ["The measured heat capacity is 20.06 J/(K·mol of atoms), at 298 K (quoted by the CRC Handbook of Chemistry and Physics, 2000).", "The measured standard entropy is 28.62 J/(K·mol of atoms), at 298 K (quoted by the CRC Handbook of Chemistry and Physics, 2000).", "A measured heat capacity is at constant pressure, and so tends to lie above one at constant volume. It also includes any share of the spins and of the conduction electrons.", "A measured entropy includes any share of the spins and of the conduction electrons, and what expansion adds, which a value at a fixed volume leaves out.", "Measured: heat capacity 23.96 cal/(mol K) (298 K).", "Measured: heat capacity 100.3 J/(mol K) (298 K).", "Measured: heat capacity 23.96 cal/(mol K), or 20.05 J/(K·mol of atoms) (298 K).", "Measured: highest zone-centre phonon 982 cm⁻¹ (Raman).", "Measured: standard entropy 143.1 J/(mol K), or 28.62 J/(K·mol of atoms) (298.15 K, evaluated compilation).", "Measured: standard entropy 28.6 J/(K·mol of atoms) (298 K).", "Measured: standard entropy 143.1 J/(mol K) (298 K)."], "structure": {"cell": {"a": 4.657, "b": 5.57, "c": 6.904, "beta": 107.95}, "sites": [["K", "2e", 0.1481, 0.25, 0.2896], ["Cl", "2e", 0.4469, 0.25, 0.8259], ["O", "2e", 0.7829, 0.25, 0.8808], ["O", "4f", 0.3385, 0.0351, 0.6949]], "relaxed_in": "r²SCAN", "starting_structure": "a measured one from the Crystallography Open Database"}, "ground_state": {"method": "r²SCAN", "program": "dft", "energy_above_hull_meV_per_atom": 105, "magnetic_order": "none"}, "notes_on_the_results": {"notes": ["The zone's boundary is listed only where a wave doubles the cell. The softest mode there has 43% of its kinetic energy on O, 35% on Cl and 21% on K, and moves the atoms mostly along b. O moves furthest."]}, "run_times": {"this_property": ["r²SCAN single point, 78 runs: from 9 s (10 atoms, 64 k-points) to 25 s (20 atoms, 32 k-points) on 4 vCPUs (AMD EPYC), summing to 23 min.", "r²SCAN single point, 34 runs (40 atoms, 16 k-points): 10 to 15 s each on 16 vCPUs (AMD EPYC), summing to 7.6 min.", "r²SCAN DFPT permittivity and Born charges with their ground state (10 atoms, 60 k-points, further k-points of its own for the field's response): 9 s on 16 vCPUs (AMD EPYC).", "phonopy, phonon spectrum and thermal properties from given force constants (10 atoms): 2 s on 4 vCPUs (AMD EPYC).", "phonopy, phonon density of states from given force constants (10 atoms): 2 s on 4 vCPUs (AMD EPYC).", "phonopy, phonon dispersion from given force constants (10 atoms): 2 s on 4 vCPUs (AMD EPYC).", "Together these used 3.6 vCPU-hours."]}}